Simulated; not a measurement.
{"step": "cyclo[C(C(C)(CH3))CHCC(CH2)CHCH]* + O* → cyclo[C(C(C)(CH3))CCC(CH2)CHCH]* + OH*", "face": "Ru(0001)", "about": "Part of a network of reactions for the thermal atomic layer deposition of Ru on itself. The slab was cut from the crystal at rev-vdW-DF2's lattice (a = 2.711, c = 4.276 Å), and is 6.4 Å thick, with its lowest 50% of atoms held. In rev-vdW-DF2's tests of this slab with Cl, CO and an adatom, a finer k-mesh than the energies' moved an energy of adsorption by up to 0.01 eV (0.5%), a wider cell (where the site was the same) by 0.01 eV (0.6%), and more held layers by 0.07 eV (3.3%), where the percentages are of those energies' mean size.", "method": "Plane-wave PAW DFT in our DFT code. rev-vdW-DF2 made the structures and vibrations, from starts that learned potentials proposed, and r²SCAN+rVV10, optB88-vdW and RPBE are single points on those structures. optB88-vdW is close kin to rev-vdW-DF2, so their agreement shows little, and RPBE has no dispersion, so it binds large fragments too weakly. A star marks what is adsorbed. Each fragment is alone in its cell on a clean face, where a film that grows is crowded and rough. Energies are electronic, with no zero-point energy unless they say so. The slab is Ru100, with its lowest 50 atoms held, in a cell of 1.59 nm² by 25 Å, with a dipole correction. Its k-mesh is 2×2 shifted for structures and 3×3 shifted for energies, which are extrapolated from a Gaussian smearing of 0.2 eV. Each energy had a search for lower electronic states. rev-vdW-DF2's also tested for a magnet, and the other methods have spin only where it found one. Wavenumbers are with the slab held still, so by the reduced mass the stretch of a bond to one of its atoms is too low, by up to about half where that atom is much the lighter. Reactants and products are each at their lowest found, and apart, from runs that aren't among those timed here. Atoms count as bonded within 1.22 times the sum of their covalent radii plus 0.1 Å, and hollows of different stacking aren't told apart.", "search": "The learned potential PET-MAD began 18 scans and 40 guesses with the bonds half made, and refined the lowest, which it also tried at 24 other places. Another learned potential climbed from 32 copies of the lowest tops. DFT tried 3 of the lowest paths, and a lower one may exist. Moves between sites and conformers are taken to be faster than the step. One calculator jumped between all these structures, which is the likely cause of any warning on its trajectory's energy.", "known_errors": ["Against 15 barriers of small molecules on Ru, Rh, Ir and NiAl, derived from measurements (three are those of functionals that match molecular beams, one of them RPBE), the mean absolute error was 0.41 eV (46% of the mean size) in rev-vdW-DF2, 0.50 (55%) in r²SCAN+rVV10, 0.35 (39%) in optB88-vdW and 0.16 (18%) in RPBE. On average rev-vdW-DF2 put the 7 from the gas 0.56 eV (77%) too low, the 5 splittings on the surface 0.29 eV (31%) too low and the 3 recombinations 0.28 eV (22%) too high. In rev-vdW-DF2, 29 differences between them of over 0.2 eV (0.87 on average) were 58% off, and 86% had the right sign. So rev-vdW-DF2 missed our pass mark (0.2 eV and 25%, with differences under 50% off and 85% right in sign). RPBE met it. Trends between faces are barely tested. No measured case had a halogen, a precursor or a large ligand, or was on Mo or a silicide.", "A random 162 steps were searched again on PET-MAD alone, about three times as hard and from another seed. In rev-vdW-DF2 its top was over 0.1 eV lower (about 14% of a typical barrier) in 24, and that much higher in 11. Only 10 of the lower ones were converged saddles that lead to the products, and those were at most 0.5 eV lower.", "As a test of the program alone, VASP made r²SCAN+rVV10 single points on the same structures for 1099 steps of smaller fragments without spin. Its barriers differed from our DFT code's by a mean 0.004 eV (0.6% of their mean size), and by at most 0.03."], "outcome": "The top is a saddle that was converged on DFT's forces, with a negative curvature along its mode. DFT relaxations from its two sides gave the structures before and after it. Those could stop at 0.05 eV/Å, so either may be a shelf and no true minimum.", "top_above_the_reactants_eV": {"rev-vdW-DF2": 1.79, "r²SCAN+rVV10": 1.88, "optB88-vdW": 1.81, "RPBE": 1.81, "range": "0.09 eV, 5% of their mean size (0.09 eV without RPBE)"}, "reaction_energy_eV": {"rev-vdW-DF2": 1.03, "r²SCAN+rVV10": 1.14, "optB88-vdW": 0.87, "RPBE": 0.62, "range": "0.52 eV, 57% of their mean size (0.27 eV without RPBE)", "signs": "agree"}, "rates": {"about": "By transition-state theory, at kT/h over the highest in free energy of the top and the two sides, with no tunnelling, diffusion or count of equivalent paths. Where two fragments meet, a constant is per site, and is to be multiplied by both coverages. The adsorbate's atoms vibrate harmonically on a rigid slab, with imaginary modes and those under 50 cm⁻¹ raised to that, which understates the entropy of what is loosely bound.", "°C": [200, 300, 400], "forward": {"rev-vdW-DF2_zero_point_change_to_the_top_eV": -0.07, "rev-vdW-DF2_prefactor_over_the_top_at_300_°C_per_s": "1.6e+13", "log10_rate_constant_per_s": {"rev-vdW-DF2": [-5.2, -1.9, 0.4], "r²SCAN+rVV10": [-6.1, -2.7, -0.2], "optB88-vdW": [-5.4, -2.0, 0.3], "RPBE": [-5.4, -2.1, 0.3], "range": [0.9, 0.8, 0.6], "range_without_RPBE": [0.9, 0.8, 0.6]}}, "backward": {"rev-vdW-DF2_zero_point_change_to_the_top_eV": -0.08, "rev-vdW-DF2_prefactor_over_the_top_at_300_°C_per_s": "1.5e+12", "log10_rate_constant_per_s": {"rev-vdW-DF2": [4.9, 6.2, 7.1], "r²SCAN+rVV10": [5.2, 6.4, 7.3], "optB88-vdW": [3.0, 4.6, 5.8], "RPBE": [0.3, 2.4, 3.8], "range": [4.9, 4.0, 3.5], "range_without_RPBE": [2.2, 1.8, 1.5]}}}, "in_rev-vdW-DF2": {"apart": {"cyclo[C(C(C)(CH3))CHCC(CH2)CHCH]*": "C to 3 Ru; C to 1 Ru (×5); C to 2 Ru (×2)", "O*": "O to 3 Ru", "cyclo[C(C(C)(CH3))CCC(CH2)CHCH]*": "C to 3 Ru (×2); C to 1 Ru (×3); C to 2 Ru", "OH*": "O to 3 Ru"}, "along_the_path": {"before": {"eV_against_the_top_on_the_structures_mesh": -1.43, "parting_C8–H9_Å": 1.09, "forming_H9–O19_Å": 2.13, "bonded": "C to 3 Ru; C to 1 Ru (×5); C to 2 Ru (×2); O to 3 Ru"}, "top": {"eV_against_the_top_on_the_structures_mesh": 0.0, "parting_C8–H9_Å": 2.36, "forming_H9–O19_Å": 0.98, "bonded": "C to 3 Ru (×2); C to 1 Ru (×5); C to 2 Ru; O to 3 Ru"}, "after": {"eV_against_the_top_on_the_structures_mesh": -0.01, "parting_C8–H9_Å": 2.89, "forming_H9–O19_Å": 0.98, "bonded": "C to 3 Ru (×2); C to 1 Ru (×5); C to 2 Ru; O to 3 Ru"}}, "at_the_top": {"bonds_to_the_slab_Å": {"C1–Ru(s)": [2.02, 2.04, 2.05], "C2–Ru(s)": [2.18], "C7–Ru(s)": [2.51], "C8–Ru(s)": [1.98], "C10–Ru(s)": [2.16, 2.27, 2.5], "C11–Ru(s)": [2.11], "C12–Ru(s)": [2.28, 2.49], "C17–Ru(s)": [2.27], "O19–Ru(s)": [2.13, 2.14, 2.3]}, "own_bonds_Å": {"C1–C2": 1.45, "C2–C3": 1.51, "C2–C7": 1.49, "C7–C8": 1.44, "C8–C10": 1.42, "C10–C11": 1.47, "C11–C12": 1.46, "C11–C15": 1.45, "C7–C17": 1.47, "C15–C17": 1.43}, "bader_charge_e": -1.83, "bader_charges_e": {"C1": -0.49, "C2": -0.07, "C3": 0.03, "C7": -0.04, "C8": -0.27, "C10": -0.25, "C11": -0.09, "C12": -0.22, "C15": -0.08, "C17": -0.11, "O19": -1.06}, "work_function_eV": {"clean": 5.29, "with_it": 4.55}, "d_band_centre_of_the_bonded_atoms_when_clean_eV": -1.46, "largest_move_of_a_slab_atom_Å": 0.13, "wavenumbers_cm-1": "156i 118 124 153 180 215 230 254 257 288 344 376 381 402 424 439 462 481 531 553 576 583 602 608 662 670 685 733 742 846 902 916 943 956 995 1010 1061 1134 1176 1199 1231 1254 1268 1339 1348 1355 1394 1420 1425 2811 2914 2982 2987 3008 3039 3084 3440", "structure_Å": "C1 0.00 0.00 1.29; C2 -0.17 1.17 2.14; C3 0.88 1.53 3.16; H4 1.10 2.61 3.18; H5 0.55 1.24 4.17; H6 1.82 1.01 2.93; C7 -1.45 1.92 2.11; C8 -2.76 1.35 1.90; H9 -2.73 -0.96 2.39; C10 -3.97 2.07 1.68; C11 -3.96 3.49 2.08; C12 -5.17 4.30 1.94; H13 -5.14 5.30 2.39; H14 -6.12 3.76 2.19; C15 -2.67 4.11 2.28; H16 -2.65 5.15 2.61; C17 -1.44 3.38 2.30; H18 -0.57 3.86 2.77; O19 -2.71 -1.52 1.59; Ru(s) 1.46 -0.82 0.12; Ru(s) 0.11 1.60 0.02; Ru(s) -1.35 -0.87 0.07; Ru(s) -2.64 1.51 -0.07; Ru(s) -5.34 1.49 0.12; Ru(s) -4.00 3.93 0.02; Ru(s) -6.71 3.89 0.03; Ru(s) -1.27 3.93 0.10; Ru(s) -2.62 -3.19 0.00; Ru(s) -3.98 -0.88 -0.02"}}, "notes": ["Whatever has over nine atoms other than H is in a wider cell than the rest. Each energy is taken against its own cell's clean slab."], "run_times": ["a search for a fragment's poses with the learned potential PET-MAD (118 atoms): 1,522 s on 16 vCPUs (AMD EPYC).", "a search for a step's saddles with the learned potential PET-MAD (119 atoms): 920 s on 16 vCPUs (AMD EPYC).", "rev-vdW-DF2 search for a saddle and its ends in our DFT code, with the learned potential PET-MAD choosing the steps, 2 runs (119 atoms): 1,300 to 1,769 s each on 16 vCPUs (AMD EPYC).", "rev-vdW-DF2 relaxation of a slab in our DFT code (100 atoms): 82 s on 16 vCPUs (AMD EPYC).", "rev-vdW-DF2 single point on a slab in our DFT code, with a search for lower electronic states, 3 runs (100 to 119 atoms): 47 to 1,239 s each on 16 vCPUs (AMD EPYC).", "r²SCAN+rVV10 single point on a slab in our DFT code, with a search for lower electronic states, 2 runs (100 to 119 atoms): 266 to 549 s each on 16 vCPUs (AMD EPYC).", "optB88-vdW single point on a slab in our DFT code, with a search for lower electronic states, 2 runs (100 to 119 atoms): 78 to 182 s each on 16 vCPUs (AMD EPYC).", "RPBE single point on a slab in our DFT code, with a search for lower electronic states, 2 runs (100 to 119 atoms): 54 to 165 s each on 16 vCPUs (AMD EPYC).", "searches for saddles and their ends with a learned potential, and not DFT (119 atoms): 21 s on one shared H100.", "rev-vdW-DF2 force constants of an adsorbate by finite differences in our DFT code, 4 runs (119 atoms): 1,220 to 1,854 s each on 16 vCPUs (AMD EPYC)."]}